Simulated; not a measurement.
{"formula": "NaSc(CN2)2", "space_group": "Pbcn", "property": "effective masses", "method": {"name": "r²SCAN without spin–orbit coupling or phonons, as the bare bands' conductivity masses, averaged over each edge's carriers at 300 K", "program": "The DFT code and BoltzTraP2 26.3.1", "known_error": "In our tests against HSE06 with spin–orbit coupling, r²SCAN's mean masses were 8% off for the electrons of 12 semiconductors and 13% off for the holes of nine, which were mostly too light."}, "notes": ["A carrier's mass is the harmonic mean over directions.", "The distance to the next band is the least at one k-point, among the states within 0.1 eV of the edge.", "Coordinates of k are in the reciprocal axes of the conventional cell.", "The remaining notes are on the crystal's structure and ground state.", "The gap in r²SCAN is typically 20 to 30% too narrow, by our tests."], "values": {"electron_mass_mₑ": 2.7, "electron_masses_by_direction_mₑ": {"along a": 1.2, "along c": 5.1, "along b": 12}, "electron_density_of_states_mass_mₑ": 6.6, "effective_density_of_conduction_states_at_300_K_per_cm3": 4.2e+20, "conduction_bottom_at": "near k = (0.33, 0, 0)", "distance_to_the_next_conduction_band_eV": 0.0, "hole_mass_mₑ": 1.7, "hole_masses_by_direction_mₑ": {"along c": 1.7, "along a": 1.7, "along b": 1.9}, "hole_density_of_states_mass_mₑ": 1.9, "effective_density_of_valence_states_at_300_K_per_cm3": 6.6e+19, "valence_top_at": "Γ", "distance_to_the_next_valence_band_eV": 0.0}, "structure": {"cell": {"a": 9.663, "b": 7.094, "c": 5.919}, "sites": [["Na", "4c", 0, 0.1203, 0.25], ["Sc", "4c", 0, 0.6223, 0.25], ["C", "8d", 0.2446, 0.3716, 0.0903], ["N", "8d", 0.1194, 0.4016, 0.0657], ["N", "8d", 0.1328, 0.1566, 0.614]], "relaxed_in": "r²SCAN", "starting_structure": "a calculated one from the Open Quantum Materials Database"}, "ground_state": {"method": "r²SCAN", "program": "dft", "energy_above_hull_meV_per_atom": 0, "magnetic_order": "none"}, "run_times": {"this_property": ["r²SCAN single point with band energies, 6 runs (32 atoms, 24 k-points): from 16 s (bands at 236 k-points) to 40 s (bands at 320 k-points) on 16 vCPUs, summing to 2.6 min.", "BoltzTraP2, band interpolation and Boltzmann transport (32 atoms, 11 bands, 668 irreducible k-points): 15 s on 4 vCPUs (AMD EPYC).", "Together these used 42 vCPU-minutes."]}}